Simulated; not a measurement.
{"formula": "ScZrNiSi2", "space_group": "C2/m", "property": "electric field gradients and quadrupole couplings", "method": {"name": "r²SCAN", "program": "our DFT code", "known_error": "In our tests on 74 crystals, 83 quadrupole couplings of various elements lay typically 10% from the measured ones, and within 25% four times in five, though small ones can be far off."}, "notes": ["The gradients are for atoms at rest. Vzz is the tensor's principal value of largest size. A coupling is the size of eQVzz/h, for the isotope's tabulated quadrupole moment Q (Stone, IAEA, INDC(NDS)-0833, 2021). A site's number counts its element's sites in the structure's order.", "The gradient at Ni is less sure than the known error says. In our repeats of gradients over 0.3 × 10²¹ V/m² that passed our other checks, our DFT code's and VASP's sizes differed by over a quarter at 17 of 48 sites of Ni and 12 of 44 of Ir, against 4% of all others."], "caution": "Some of these results are doubtful; see the notes after them.", "structure": {"cell": {"a": 9.735, "b": 3.938, "c": 9.436, "beta": 117.95}, "sites": [["Sc", "4i", -0.0001, 0, 0.1737], ["Zr", "4i", 0.186, 0, 0.6001], ["Ni", "4i", 0.2776, 0, 0.1418], ["Si", "4i", 0.3541, 0, 0.9341], ["Si", "4i", 0.4841, 0, 0.6215]], "relaxed_in": "r²SCAN", "starting_structure": "a calculated one from the Open Quantum Materials Database"}, "values": {"sites": {"Sc": {"Vzz_1e21_V_per_m2": -0.56, "asymmetry": 0.68, "Vzz_axis": "at 61° to its shortest bond (to Si)", "isotope": "45Sc", "quadrupole_coupling_size_MHz": 3.0, "highest_NQR_line_MHz": 0.612}, "Zr": {"Vzz_1e21_V_per_m2": 4.89, "asymmetry": 0.54, "isotope": "91Zr", "quadrupole_coupling_size_MHz": 20.8, "highest_NQR_line_MHz": 5.94}, "Ni": {"Vzz_1e21_V_per_m2": 2.16, "asymmetry": 0.93, "isotope": "61Ni", "quadrupole_coupling_size_MHz": 8.46, "highest_NQR_line_MHz": 4.8}, "Si1": {"Vzz_1e21_V_per_m2": 3.22, "asymmetry": 0.5}, "Si2": {"Vzz_1e21_V_per_m2": 2.77, "asymmetry": 0.05}}}, "ground_state": {"method": "r²SCAN", "program": "our DFT code", "energy_above_hull_meV_per_atom": 0, "magnetic_order": "none"}, "notes_on_the_results": {"notes": ["At Zr, Ni, Si1 and Si2, a coarser mesh of k-points may change the gradient by up to a quarter, or by 0.04 × 10²¹ V/m² where it is small.", "Where the asymmetry is near 1, Vzz's sign and axis say little."]}, "run_times": {"this_property": ["Our DFT code, r²SCAN single point with electric field gradients, 2 runs (10 atoms): 17 s (1,200 k-points) and 32 s (2,688 k-points) on 16 vCPUs (AMD EPYC)."]}}